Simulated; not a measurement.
{"conductor": "Mo (bcc)", "boundary": "Σ3 (111)[1-10] symmetric tilt boundary", "disorientation_deg": 60.0, "guest": "Sn", "series": ["The resistance that guests add to the Σ3 (111)[1-10] symmetric tilt boundary of Mo (bcc)", "The resistance that Sn adds to conductors' grain boundaries"], "method": "Landauer transmission at zero bias between two semi-infinite perfect crystals, from plane-wave PAW DFT in our DFT code, in r²SCAN, PBEsol and LAK (the meta-GGA of Lebeda, Aschebrock and Kümmel), all on one structure. The junction's potential comes from a slab of 53 atoms, with about 15 Å or more of each crystal, k-points that span 38 Å or more, a Gaussian smearing of 0.1 eV and no search for lower electronic states. Each crystal's potential comes from a bulk run of its own. The plane waves fade out smoothly around 450 eV in r²SCAN, 300 eV in PBEsol and 570 eV in LAK. The conductance per area, G, is averaged over the electrons' energies at 300 K, with the atoms at rest, and is summed over 1,432 inequivalent k-points in r²SCAN, which the program refined. With G₁ and G₂ the perfect crystals' ballistic conductances, the specific resistance is 1/G − (1/G₁ + 1/G₂)/2, a formula that takes the arriving electrons' directions to be randomised. 1 fΩ m² is 10⁻¹⁵ Ω m². Those sizes and methods are of the cell with 5.82 guests per nm². The clean boundary has the same cutoffs, in its own repeat.", "structure_found_by": "The clean boundary is flat, ordered and at 0 K. 2,861 trials on interatomic potentials, ranked by the learned potential PET-MAD, proposed its forms. r²SCAN relaxed the best in a periodic bicrystal, whose boundaries are about 14 Å apart, and this is the lowest that ended soundly, or the simplest that ties with it. It was then set between two perfect crystals at r²SCAN's lattice, which were held at the offset of that bicrystal's grains, and r²SCAN relaxed the 19 Å between them again, in a slab with about 7 Å or more of each. At 1.45 guests per nm², a learned potential proposed the guest's sites, r²SCAN relaxed 6 of them, and the lowest sound one was taken. Each denser cell starts from that site in a smaller repeat, with no new search, so it needn't be the lowest form at its coverage, and whether it would form wasn't calculated. Every cell was relaxed as a bicrystal with guests at one of its two boundaries, whose grains could part and slide, and then between perfect crystals as the clean one was. The guests are an ordered array, and not a random one. The dilute guest had no moment over 0.1 μB, so no cell has spin.", "tests": "On 15 ordered grain boundaries in 11 conductors, 25 Å of each crystal in the slab changed the resistance by at most 0.5%. Relaxing a region about 10 Å thicker around each of those boundaries changed its resistance by at most 2%. As a second code, SIESTA with TBtrans repeated 200 of our smaller ordered boundaries in PBEsol, on the same structures and by the same formula. Of those, 95 had a guest, and 183 were drawn at random. It gave no result on 2 more. Our DFT code's whole resistance differed from SIESTA's by a median 1.3%, and by at most 20%. In seven null tests, in which the guest was the host's own atom in a shaken supercell, the resistance came within 1.5% of the clean boundary's, and our margin for a real change is twice that. Without the refined run, what the guests add in the main method moved by a median 0.2% of the clean boundary's resistance, and by at most 3%, in 51 cells of 19 cases. A null test at copper's coherent twin was then 3.6% off, so without that run the margin is 7% at a boundary that reflects under a tenth.", "lab_check": "We found no usable measurement of what a known amount of an impurity adds to a boundary's resistance. On elemental metals' clean boundaries this method missed its lab check, as in earlier studies, since real polycrystals resisted up to several times as much.", "the_dilute_site": {"about": "In r²SCAN, PBEsol and RPBE, on r²SCAN's structures, scaled to each method's lattice, at a fixed length and at 0 K. A negative energy favours the boundary over the guest's lowest site in the bulk. In 20 tests, twice the area moved such an energy by about 0.04 eV on average (3 to 6% of the mean size), and by 0.2 eV at most. The lab check above isn't of these energies.", "sort": "in place of Mo", "distance_from_the_boundary's_plane_A": 0.01, "segregation_energy_eV": {"r²SCAN": -1.13, "PBEsol": -0.99, "RPBE": -1.04}}, "by_coverage": [{"guests_per_nm2": 1.45, "guests'_spacing_along_their_rows_and_between_those_A": [8.9, 7.7], "doubts": ["Some of these results are doubtful; see the notes after them."], "results": {"r²SCAN": {"specific_resistance_fOhm_m2": 0.863, "conductance_per_fOhm_m2": 0.5916, "perfect_crystal's_ballistic_conductance_per_fOhm_m2": 1.21, "percent_of_channels_reflected": 51.1, "program's_estimate_of_the_k_sum's_error_in_the_conductance_percent": 0.8}, "PBEsol": {"specific_resistance_fOhm_m2": 0.849, "conductance_per_fOhm_m2": 0.6069, "perfect_crystal's_ballistic_conductance_per_fOhm_m2": 1.25, "percent_of_channels_reflected": 51.5, "program's_estimate_of_the_k_sum's_error_in_the_conductance_percent": 0.8}, "LAK": {"specific_resistance_fOhm_m2": 0.891, "conductance_per_fOhm_m2": 0.5709, "perfect_crystal's_ballistic_conductance_per_fOhm_m2": 1.16, "percent_of_channels_reflected": 50.8, "program's_estimate_of_the_k_sum's_error_in_the_conductance_percent": 0.9}}, "clean_boundary's_specific_resistance_fOhm_m2": {"r²SCAN": 0.787, "PBEsol": 0.772, "LAK": 0.807}, "added_resistance_fOhm_m2": {"r²SCAN": 0.076, "PBEsol": 0.077, "LAK": 0.084}, "added_as_percent_of_the_clean": {"r²SCAN": 10, "PBEsol": 10, "LAK": 10}, "agreement": "All 3 methods with a value have it raise the resistance, by 10%.", "in_r²SCAN": {"guest's_neighbours_within_1.25_times_its_shortest_bonds_A": {"Mo": [2.89, 2.89, 2.91, 2.91, 2.91, 2.91, 2.91, 2.91, 3.24, 3.24, 3.24, 3.24, 3.24, 3.24]}, "widening_over_the_clean_boundary_A": 0.08, "grains'_slide_from_the_start_A": 0.26, "largest_change_in_a_distance_under_3.5_A_from_the_start_A": 0.12, "guest's_Bader_charge_e": -0.18}, "notes_on_the_results": {"doubts": ["In r²SCAN and PBEsol and LAK this cell or the clean one lacks the second, refined self-consistent run, so their difference is less sure."]}}, {"guests_per_nm2": 2.91, "guests'_spacing_along_their_rows_and_between_those_A": [4.5, 7.7], "doubts": ["Some of these results are doubtful; see the notes after them."], "results": {"r²SCAN": {"specific_resistance_fOhm_m2": 0.972, "conductance_per_fOhm_m2": 0.5558, "perfect_crystal's_ballistic_conductance_per_fOhm_m2": 1.21, "percent_of_channels_reflected": 54.0, "program's_estimate_of_the_k_sum's_error_in_the_conductance_percent": 0.7}, "PBEsol": {"specific_resistance_fOhm_m2": 0.949, "conductance_per_fOhm_m2": 0.5722, "perfect_crystal's_ballistic_conductance_per_fOhm_m2": 1.25, "percent_of_channels_reflected": 54.3, "program's_estimate_of_the_k_sum's_error_in_the_conductance_percent": 0.8}, "LAK": {"specific_resistance_fOhm_m2": 1.01, "conductance_per_fOhm_m2": 0.5348, "perfect_crystal's_ballistic_conductance_per_fOhm_m2": 1.16, "percent_of_channels_reflected": 54.0, "program's_estimate_of_the_k_sum's_error_in_the_conductance_percent": 0.9}}, "clean_boundary's_specific_resistance_fOhm_m2": {"r²SCAN": 0.787, "PBEsol": 0.772, "LAK": 0.807}, "added_resistance_fOhm_m2": {"r²SCAN": 0.186, "PBEsol": 0.177, "LAK": 0.203}, "added_as_percent_of_the_clean": {"r²SCAN": 24, "PBEsol": 23, "LAK": 25}, "agreement": "All 3 methods with a value have it raise the resistance, by 23% to 25%.", "in_r²SCAN": {"guest's_neighbours_within_1.25_times_its_shortest_bonds_A": {"Mo": [2.89, 2.89, 2.91, 2.91, 2.91, 2.91, 2.92, 2.92, 3.24, 3.25, 3.25, 3.25, 3.25, 3.26]}, "widening_over_the_clean_boundary_A": 0.12, "grains'_slide_from_the_start_A": 0.3, "largest_change_in_a_distance_under_3.5_A_from_the_start_A": 0.13, "guest's_Bader_charge_e": -0.18}, "notes_on_the_results": {"doubts": ["In r²SCAN and PBEsol and LAK this cell or the clean one lacks the second, refined self-consistent run, so their difference is less sure."]}}, {"guests_per_nm2": 5.82, "guests'_spacing_along_their_rows_and_between_those_A": [4.5, 3.9], "doubts": ["Some of these results are doubtful; see the notes after them."], "results": {"r²SCAN": {"specific_resistance_fOhm_m2": 1.93, "conductance_per_fOhm_m2": 0.363, "perfect_crystal's_ballistic_conductance_per_fOhm_m2": 1.21, "percent_of_channels_reflected": 70.0, "program's_estimate_of_the_k_sum's_error_in_the_conductance_percent": 0.7}, "PBEsol": {"specific_resistance_fOhm_m2": 1.79, "conductance_per_fOhm_m2": 0.3858, "perfect_crystal's_ballistic_conductance_per_fOhm_m2": 1.25, "percent_of_channels_reflected": 69.1, "program's_estimate_of_the_k_sum's_error_in_the_conductance_percent": 0.8}, "LAK": {"specific_resistance_fOhm_m2": 2.11, "conductance_per_fOhm_m2": 0.3362, "perfect_crystal's_ballistic_conductance_per_fOhm_m2": 1.16, "percent_of_channels_reflected": 71.0, "program's_estimate_of_the_k_sum's_error_in_the_conductance_percent": 0.8}}, "clean_boundary's_specific_resistance_fOhm_m2": {"r²SCAN": 0.787, "PBEsol": 0.772, "LAK": 0.807}, "added_resistance_fOhm_m2": {"r²SCAN": 1.14, "PBEsol": 1.02, "LAK": 1.31}, "added_as_percent_of_the_clean": {"r²SCAN": 145, "PBEsol": 132, "LAK": 162}, "agreement": "All 3 methods with a value have it raise the resistance, by 132% to 162%.", "in_r²SCAN": {"guest's_neighbours_within_1.25_times_its_shortest_bonds_A": {"Mo": [2.89, 2.89, 2.89, 2.89, 2.89, 2.89, 2.97, 2.97, 3.26, 3.26, 3.26, 3.26, 3.26, 3.26]}, "widening_over_the_clean_boundary_A": 0.17, "grains'_slide_from_the_start_A": 0.29, "largest_change_in_a_distance_under_3.5_A_from_the_start_A": 0.14, "guest's_Bader_charge_e": -0.17}, "notes_on_the_results": {"doubts": ["In r²SCAN and PBEsol and LAK this cell or the clean one lacks the second, refined self-consistent run, so their difference is less sure."]}}], "the_boundary": {"about": "In r²SCAN, for the clean boundary in the periodic bicrystal. A bond joins atoms within 3.8 Å. An atom is disturbed if its neighbours lie, as a root mean square, over a tenth of the shortest bond from their places in either grain.", "lattice_constants_A": [3.151, 3.151, 3.151], "energy_J_m2": 2.026, "excess_volume_A3_per_A2": 0.26, "repeat's_area_A2": 17.2, "the_boundary's_plane_is": "no mirror or glide plane", "disturbed_atoms_per_nm2": 29.1, "net_bonds_missing_per_nm2": 23.3, "shortest_distances_A": {"bicrystal": {"Mo–Mo": 2.44}, "bulk": {"Mo–Mo": 2.73}}}, "structure_at_5.82_guests_per_nm2": {"guest's_place_among_the_atoms_between_counted_from_0": 10, "repeat_in_the_plane_A": [[4.4559, 0.0, 0.0], [2.2279, 3.8589, 0.0]], "lower_crystal": {"fills_the_heights_below_A": 4.234, "vectors_A": [[2.2279, -3.8589, 0.0], [4.4559, 0.0, 0.0], [2.2279, -1.2863, 0.9096]], "atoms_A": [["Mo", 1.109, 0.652, 6.508]]}, "atoms_between_A": [["Mo", 5.565, 3.224, 4.693], ["Mo", 3.337, 1.938, 5.588], ["Mo", 1.109, 0.652, 6.507], ["Mo", 5.565, 3.224, 7.413], ["Mo", 3.337, 1.938, 8.326], ["Mo", 1.109, 0.652, 9.248], ["Mo", 5.565, 3.224, 10.139], ["Mo", 3.337, 1.938, 11.031], ["Mo", 1.109, 0.651, 12.006], ["Mo", 5.565, 3.224, 12.686], ["Sn", 3.337, 1.937, 14.002], ["Mo", 5.565, 3.224, 15.318], ["Mo", 1.109, 0.651, 15.998], ["Mo", 3.337, 1.937, 16.973], ["Mo", 5.565, 3.224, 17.865], ["Mo", 1.11, 0.651, 18.756], ["Mo", 3.338, 1.937, 19.678], ["Mo", 5.565, 3.224, 20.591], ["Mo", 1.11, 0.651, 21.497], ["Mo", 3.337, 1.938, 22.416], ["Mo", 5.565, 3.224, 23.311]], "upper_crystal": {"fills_the_heights_above_A": 23.77, "vectors_A": [[-2.2279, 3.8589, 0.0], [-4.4559, 0.0, 0.0], [-2.2279, 1.2863, 0.9096]], "atoms_A": [["Mo", 5.565, 3.224, 20.587]]}}, "run_times": ["r²SCAN relaxation between two leads, in our DFT code, 2 runs (37 atoms): 49 to 53 s each on 16 vCPUs (AMD EPYC).", "r²SCAN relaxation of a bicrystal and its third vector, in our DFT code (120 atoms): 535 s on 32 vCPUs (Intel Xeon).", "r²SCAN relaxation of a bicrystal and its third vector, in our DFT code (120 atoms): 15 s on one H200.", "r²SCAN relaxation between two leads, in our DFT code, 2 runs (74 to 148 atoms): 212 to 265 s each on 32 vCPUs (Intel Xeon).", "r²SCAN transmission in our DFT code (212 atoms): 10,753 s on 32 vCPUs (AMD EPYC 9755).", "PBEsol transmission in our DFT code (212 atoms): 5,364 s on 32 vCPUs (AMD EPYC).", "LAK transmission in our DFT code (212 atoms): 17,565 s on 32 vCPUs (AMD EPYC).", "r²SCAN transmission in our DFT code, 2 runs (53 atoms): 721 to 3,844 s each on 16 vCPUs (AMD EPYC, Intel Xeon).", "PBEsol transmission in our DFT code, 2 runs (53 atoms): 603 to 2,743 s each on 16 vCPUs (AMD EPYC, Intel Xeon).", "LAK transmission in our DFT code, 2 runs (53 atoms): 857 to 1,828 s each on 16 vCPUs (AMD EPYC).", "r²SCAN relaxation of a bicrystal and its third vector, in our DFT code, 4 runs (30 to 60 atoms): 35 to 152 s each on 16 vCPUs (AMD EPYC, Intel Xeon).", "r²SCAN transmission in our DFT code (106 atoms): 153 s on one H100.", "PBEsol transmission in our DFT code (106 atoms): 125 s on one H100.", "LAK transmission in our DFT code (106 atoms): 141 s on one H100."]}